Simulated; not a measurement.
{"formula": "Li4Ba3As4", "space_group": "Immm", "property": "lattice thermal conductivity", "of": {"temperature_K": 600}, "method": {"name": "the phonons' Boltzmann equation with three-phonon, four-phonon and isotope scattering, and wave-like tunnelling between branches, on forces from r²SCAN", "program": "The DFT code, phono3py 4.13 and FourPhonon 1.3, with our own scripts for the force constants", "known_error": "In our test of r²SCAN near 300 K on 7 crystals with such strongly damped phonons, it was typically a factor of 1.4 from the measured value, and mostly too low."}, "notes": ["The conductivity is a mean over directions, for the perfect lattice as it is at 0 K, whether or not that survives to this temperature.", "The force constants were fitted to the forces in 126 randomly displaced supercells, with Born charges found by perturbation theory with r²SCAN.", "The strongest bonds set the cubic forces' share, which says little of a loosely held atom.", "The carriers' medians are weighted by the heat that each mode carries, and that of the free path needn't be the product of the other two. These medians follow whichever modes still carry the heat, so more scattering can raise them.", "Branches are counted from the lowest at each wavevector.", "The phonons' mesh has 702 wavevectors, and a listed mode's share of the heat is that of all its equivalent wavevectors together. The modes nearest Γ also stand for the longer waves that the mesh misses, so their shares, and those of the lowest frequencies, depend on the mesh. The four-phonon rates are sampled at random, so the lifetime and share of a mode that is scattered mostly that way can be far off.", "Tunnelling between branches is in the conductivity, and is left out of the shares of the heat and of the medians.", "An element's sites are numbered in the order in which the structure lists them.", "Wavevectors q are in the reciprocal axes of the conventional cell."], "caution": "Some of these results are doubtful; see the notes after them.", "values": {"conductivity_W_per_m_K": 0.75, "conductivity_by_axis_W_per_m_K": {"a": 0.94, "b": 0.78, "c": 0.55}, "isotopically_pure_conductivity_W_per_m_K": 0.76, "conductivity_in_100_nm_grains_W_per_m_K": 0.66, "conductivity_by_axis_within_one_100_nm_grain_W_per_m_K": {"a": 0.82, "b": 0.68, "c": 0.49}, "frequency_below_which_heat_is_carried_in_100_nm_grains_cm-1": {"50%": 44, "90%": 105}, "percent_of_heat_by_the_lowest_three_branches_in_100_nm_grains": 66, "lattice_thermal_diffusivity_mm2_per_s": 0.45, "isochoric_heat_capacity_MJ_per_m3_K": 1.67, "heat_carriers": {"median_free_path_nm": 8.3, "median_speed_km_per_s": 2.1, "median_lifetime_ps": 3.7, "percent_of_heat_capacity_that_carries_half_the_heat": 0.84}, "frequency_below_which_heat_is_carried_cm-1": {"50%": 40, "90%": 100}, "percent_of_heat_by_frequency_cm-1": {"0 to 20": 15, "20 to 40": 35, "40 to 60": 21, "60 to 80": 12, "80 to 100": 8, "100 to 120": 5, "120 to 140": 2, "over 140": 3}, "percent_of_heat_by_branch": {"1": 22, "2": 21, "3": 28, "4": 4, "5": 2, "6": 3, "7 to 33": 19}, "modes_that_carry_the_most_heat": [{"branch": 3, "at": "q = (1/13, 0, 0)", "equivalent_wavevectors": 2, "frequency_cm-1": 23, "speed_km_per_s": 4.2, "lifetime_ps": 22, "percent_of_heat": 4.6}, {"branch": 3, "at": "q = (0, 1/9, 0)", "equivalent_wavevectors": 2, "frequency_cm-1": 20, "speed_km_per_s": 3.8, "lifetime_ps": 27, "percent_of_heat": 4.2}, {"branch": 3, "at": "q = (1/13, 0, 1/3)", "equivalent_wavevectors": 4, "frequency_cm-1": 37, "speed_km_per_s": 3.9, "lifetime_ps": 6.2, "percent_of_heat": 2.3}, {"branch": 1, "at": "q = (1/13, 1/9, 0)", "equivalent_wavevectors": 4, "frequency_cm-1": 17, "speed_km_per_s": 2.2, "lifetime_ps": 22, "percent_of_heat": 2.2}, {"branch": 3, "at": "q = (1/13, 1/9, 1/3)", "equivalent_wavevectors": 8, "frequency_cm-1": 41, "speed_km_per_s": 3.6, "lifetime_ps": 3.8, "percent_of_heat": 2.1}, {"branch": 3, "at": "q = (1/13, 1/9, 0)", "equivalent_wavevectors": 4, "frequency_cm-1": 32, "speed_km_per_s": 4.1, "lifetime_ps": 5.8, "percent_of_heat": 2.0}, {"branch": 1, "at": "q = (0, 1/9, 1/3)", "equivalent_wavevectors": 4, "frequency_cm-1": 21, "speed_km_per_s": 2.5, "lifetime_ps": 12, "percent_of_heat": 1.9}, {"branch": 3, "at": "q = (0, 0, 1/3)", "equivalent_wavevectors": 2, "frequency_cm-1": 28, "speed_km_per_s": 3.7, "lifetime_ps": 8.1, "percent_of_heat": 1.9}], "heat_capacity_weighted_anharmonic_linewidth_percent_of_frequency": 7.4, "cubic_forces_at_classical_thermal_displacements_percent_of_harmonic": 29, "four_phonon_percent_of_heat_carrying_phonons_scattering": 18, "tunnelling_percent_of_conductivity": 19}, "structure": {"cell": {"a": 4.717, "b": 7.209, "c": 15.751}, "sites": [["Li", "8l", 0, 0.3051, 0.3216], ["Ba", "2a", 0, 0, 0], ["Ba", "4j", 0.5, 0, 0.3689], ["As", "4h", 0, 0.1724, 0.5], ["As", "4i", 0, 0, 0.2127]], "relaxed_in": "r²SCAN", "starting_structure": "a measured one from the Crystallography Open Database"}, "ground_state": {"method": "r²SCAN", "program": "dft", "energy_above_hull_meV_per_atom": 0, "magnetic_order": "none"}, "notes_on_the_results": {"notes": ["The conductivity would be 21% higher without four-phonon scattering, and unchanged in the relaxation-time approximation.", "Our own correction for the longest sound waves, which phono3py's mesh samples poorly, gives 11% of the conductivity.", "The grains' walls are taken to scatter every phonon. The conductivity in grains includes 0.14 W/(m K) of tunnelling, which was calculated again with the walls' scattering added to the modes' widths. The values by axis within one grain include tunnelling.", "Tunnelling isn't calculated again for the mean values without four-phonon scattering and with one isotope of each element, but is held at 0.14 W/(m K).", "By the fitted force constants, the lowest optical mode at Γ is 61 cm⁻¹, moving the atoms mostly along b, with 81% of its kinetic energy on Ba (81% on Ba2) and 17% on As (13% on As1); and the lowest mode of the waves that double the cell, at the zone-boundary point q = (0, 0, 1), is 30 cm⁻¹, moving the atoms mostly along b, with 74% of its kinetic energy on Ba (46% on Ba2 and 28% on Ba1) and 24% on As (24% on As1). Under 40 cm⁻¹ the fit can be off by tens of cm⁻¹, and can hide a weak instability. A mode can be low because its atoms are heavy, so these shares needn't show which atom is held most loosely.", "At 600 K its phonons are strongly damped. Heat then also shifts their frequencies, which is left out, and can change the value by a third or more.", "A separate calculation of its harmonic spectrum, by frozen waves, found no imaginary mode at its own wavevectors.", "The remaining notes are on the crystal's structure and ground state.", "In r²SCAN, a gap as narrow as this crystal's is often half the real one, or less."]}, "run_times": {"this_property": ["Drawing of randomly displaced supercells: 2 s on 4 vCPUs (AMD EPYC).", "r²SCAN single point, 130 runs: from 11 s (33 atoms, 3×3×3 k-mesh) to 88 s (55 atoms, 40 k-points) on 16 vCPUs, summing to 57 min.", "r²SCAN DFPT permittivity and Born charges with their ground state (11 atoms, 135 k-points, further k-points of its own for the field's response): 62 s on 16 vCPUs (AMD EPYC).", "phono3py and FourPhonon, phonon Boltzmann transport with three-phonon scattering and randomly sampled four-phonon processes, after a fit of force constants to given forces (11 atoms, 702 three-phonon q-points): 2.5 min on 16 vCPUs (AMD EPYC).", "Together these used 16 vCPU-hours."]}}